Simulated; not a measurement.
{"formula": "Ra3MnNb2O9", "space_group": "P-3m1", "property": "relaxed structure and formation energy", "method": {"name": "r²SCAN+U (U = 1.7 eV on Mn)", "program": "dft", "known_error": "On oxides and halides with a U in our tests, it missed measured formation enthalpies by 0.03 eV per atom and volumes by 1% on average."}, "notes": ["DFT took every step of the relaxation. No distortion of lower symmetry was looked for, except any that an order of spins or orbitals brings, so the crystal may be unstable against one.", "The values with spin–orbit coupling rest on a further run, with no atom moved and the spins started along c. All the others leave it out.", "The hull is built from a list of measured and predicted phases of these elements, in the same method. Most of those were relaxed by a learned potential and then loosely by DFT, which in a few left the potential's cell as it was.", "The energies of the metals with a U, and of O₂, F₂ and Cl₂, each have a shift that is fitted to measured formation enthalpies.", "A label such as Ra1 counts that element's sites, in the structure's order.", "The formation energy is relative to bcc Ra, Mn's fitted energy, bcc Nb and O₂'s fitted energy.", "Our list of phases has no other structure of this formula, so none was compared.", "Nearly all the compounds of Ra from which the hull is built are copies of like elements' compounds, so a missing competing phase is likelier than usual.", "Radium has no stable isotope, so this crystal is radioactive.", "Its gap is called direct or indirect in the zone of the magnetic cell, which is twice as large as the crystal's primitive cell and folds its bands.", "In our tests on oxides of divalent Mn or Ni, the gap in r²SCAN with a U was mostly too narrow, by up to 1.8 eV.", "r²SCAN+U can choose the wrong magnetic order, or give one to a crystal that really has none."], "structure": {"cell": {"a": 5.907, "c": 7.257}, "sites": [["Ra", "1a", 0, 0, 0], ["Ra", "2d", "1/3", "2/3", 0.3338], ["Mn", "1b", 0, 0, 0.5], ["Nb", "2d", "1/3", "2/3", 0.8259], ["O", "3e", 0.5, 0, 0], ["O", "6i", 0.1755, 0.8245, 0.6806]], "relaxed_in": "r²SCAN+U (U = 1.7 eV on Mn)", "before_relaxation": {"source": "a guess, made by putting other elements into another crystal's structure, with its cell estimated from like compounds, by learned potentials and a fit to DFT's volumes", "space_group": "P-3m1", "cell": {"a": 5.903, "c": 7.258}, "sites": [["Ra", "1a", 0, 0, 0], ["Ra", "2d", "1/3", "2/3", 0.3329], ["Mn", "1b", 0, 0, 0.5], ["Nb", "2d", "1/3", "2/3", 0.8234], ["O", "3e", 0.5, 0, 0], ["O", "6i", 0.1724, 0.8276, 0.677]]}}, "values": {"formation_energy_eV_per_atom": -3.078, "energy_above_hull_meV_per_atom": 0, "band_gap_eV": 2.43, "gap_is_direct": false, "least_direct_gap_eV": 2.53, "density_g_per_cm3": 8.05, "volume_Å3_per_atom": 14.62, "magnetic_order": "antiferromagnetic", "kind_of_order_is_decided_in_this_method": true, "net_moment_μB_per_formula_unit": 0.0, "formation_energy_with_spin_orbit_eV_per_atom": -3.077, "band_gap_with_spin_orbit_eV": 2.43, "dimensions_of_bonding": 3, "is_polar": false, "nearest_neighbours_Å": {"Nb–O": 1.93, "Mn–O": 2.22, "Ra–O": 2.93}, "neighbours": {"Ra1": "12 O (6 at 2.93 and 6 at 2.95 Å) [RaO₁₂ cuboctahedron]", "Ra2": "12 O (9 at 2.96 and 3 at 2.99 Å) [RaO₁₂ cuboctahedron]", "Mn": "6 O at 2.22 Å [MnO₆ octahedron]", "Nb": "6 O (3 at 1.93 and 3 at 2.12 Å) [NbO₆ octahedron, uneven bonds]", "O1": "2 Nb at 2.12 Å (180° apart) and 4 Ra (2 at 2.95 and 2 at 2.96 Å)", "O2": "1 Nb at 1.93 Å, 1 Mn at 2.22 Å (Nb–O–Mn 177°) and 4 Ra (1 at 2.93, 2 at 2.96 and 1 at 2.99 Å)"}, "shortest_distances_of_other_pairs_Å": {"Ra–Nb": 3.57, "Ra–Mn": 3.62}, "lowest_mixture_of_other_formulas": [{"formula": "Ra3Nb2O8", "space_group": "R-3m", "share_of_atoms": 0.867, "formation_energy_eV_per_atom": -3.188, "structure_is_by_analogy": true}, {"formula": "MnO", "space_group": "Fm-3m", "share_of_atoms": 0.133, "formation_energy_eV_per_atom": -1.97, "structure_is_from": "the Materials Project"}], "energy_above_that_mixture_meV_per_atom": -53}, "notes_on_the_results": {"notes": ["Through its 12 O, Ra1 shares faces with 6 Ra, 2 Mn and 6 Nb, and corners with 12 Ra. Through its 12 O, Ra2 shares faces with 6 Ra, 3 Mn and 5 Nb, and corners with 12 Ra. Through its 6 O, Mn shares faces with 8 Ra, and corners with 6 Nb. Through its 6 O, Nb shares faces with 8 Ra, and corners with 3 Mn and 3 Nb (Nb–O–Nb 180°).", "The relaxed crystal is itself among the listed phases, one built by analogy with a form of Ba₃MnNb₂O₉.", "Occupations of the d shells' natural orbitals, out of 1 for each spin, with U = 1.7 eV on Mn: Mn, majority 0.99 × 5 and minority 0.09 × 2, 0.03 × 3."]}, "run_times": {"relaxation_and_ground_state": ["r²SCAN+U single point, 3 runs (spin-polarised): from 32 s (15 atoms, 4×4×4 k-mesh, light settings) to 56 s (15 atoms, 4×4×4 k-mesh) on 4 vCPUs (Intel Xeon), summing to 2.2 min.", "r²SCAN+U single point, 4 runs (spin-polarised): from 18 s (30 atoms, 32 k-points, light settings) to 82 s (30 atoms, 120 k-points) on 16 vCPUs (Intel Xeon), summing to 2.5 min.", "r²SCAN+U relaxation (15 atoms, 4×4×4 k-mesh, spin-polarised, 8 steps): 73 s on 16 vCPUs (Intel Xeon).", "r²SCAN+U single point with band energies, 3 runs (30 atoms, spin-polarised): from 36 s (18 k-points, bands at 12 k-points) to 2.3 min (120 k-points, bands at 73 k-points) on 16 vCPUs, summing to 3.7 min.", "r²SCAN+U+SOC single point with band energies (30 atoms, 18 k-points, bands at 12 k-points): 5.1 min on 16 vCPUs (Intel Xeon).", "Together these used 3.5 vCPU-hours."]}}